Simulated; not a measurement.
{"formula": "Sr3Ca5Mn8O23", "space_group": "Pm", "property": "electric field gradients and quadrupole couplings", "method": {"name": "r²SCAN+U (U = 1.7 eV on Mn)", "program": "dft", "known_error": "In our tests on 74 crystals, none a known magnet or with a U, 83 quadrupole couplings lay typically 10% from the measured ones, but small ones can be far off, and in four salts with nearly degenerate d orbitals Fe's Mössbauer splittings were mostly 1.6 to 3 times too large."}, "notes": ["The gradients are those of the magnetic state, whose order, uneven filling of the orbitals or slight distortion can give a site a gradient or an asymmetry that the structure's symmetry forbids. An NQR line leaves out the hyperfine field of that order, which would split it.", "The remaining notes are on the crystal's structure and ground state.", "r²SCAN+U can choose the wrong magnetic order, or give one to a crystal that really has none."], "caution": "Some of these results are doubtful; see the notes after them.", "values": {"sites": null}, "structure": {"cell": {"a": 7.504, "b": 7.69, "c": 7.488, "beta": 89.88}, "sites": [["Sr", "1a", 0, 0, 0], ["Sr", "1a", -0.0042, 0, 0.5164], ["Sr", "1b", 0.0081, 0.5, 0.0147], ["Ca", "1a", 0.479, 0, 0.99], ["Ca", "1a", 0.479, 0, 0.5006], ["Ca", "1b", 0.0204, 0.5, 0.5254], ["Ca", "1b", 0.4943, 0.5, 0.5388], ["Ca", "1b", 0.5006, 0.5, 0.0127], ["Mn", "2c", 0.2541, 0.249, 0.2619], ["Mn", "2c", 0.252, 0.2515, 0.7613], ["Mn", "2c", 0.7408, 0.2655, 0.267], ["Mn", "2c", 0.7461, 0.2491, 0.7603], ["O", "1a", 0.2215, 0, 0.2781], ["O", "1a", 0.2689, 0, 0.7465], ["O", "1a", 0.7289, 0, 0.7918], ["O", "1b", 0.2389, 0.5, 0.769], ["O", "1b", 0.286, 0.5, 0.2449], ["O", "1b", 0.6931, 0.5, 0.289], ["O", "1b", 0.7621, 0.5, 0.7238], ["O", "2c", 0.2279, 0.2357, 0.0119], ["O", "2c", 0.2856, 0.267, 0.5111], ["O", "2c", 0.5003, 0.2735, 0.7949], ["O", "2c", 0.5037, 0.1977, 0.2315], ["O", "2c", 0.7146, 0.2062, 0.5089], ["O", "2c", 0.775, 0.264, 0.0167], ["O", "2c", 0.9949, 0.2737, 0.2957], ["O", "2c", 0.9998, 0.2416, 0.7354]], "relaxed_in": "r²SCAN+U (U = 1.7 eV on Mn)", "starting_structure": "a calculated one from the Materials Project"}, "ground_state": {"method": "r²SCAN+U", "program": "dft", "energy_above_hull_meV_per_atom": 50, "magnetic_order": "ferrimagnetic", "kind_of_order_is_decided_in_this_method": false}, "notes_on_the_results": {"notes": ["The gradients are for atoms at rest. Vzz is the tensor's principal value of largest size, in 10²¹ V/m², and η its asymmetry. C_Q is the size of eQVzz/h, for ⁵⁵Mn, which has spin 5/2 and Q = +330 mb (Stone, IAEA, INDC(NDS)-0833, 2021). A site's number counts its element's sites in the structure's order. None is given as a value, since a gradient at Mn didn't settle.", "At Mn1, Vzz = +1.76 along a (towards a neighbouring O) and η = 0.63, so ⁵⁵Mn has C_Q = 14.0 MHz and its highest NQR line at 3.95 MHz. A coarser mesh of k-points changes it by 12%.", "The gradient at Mn2 didn't settle, since its Vzz of about −1.06 changes by 0.48 on a coarser mesh of k-points.", "At Mn3, Vzz = +3.51 towards a neighbouring O and η = 0.24, so ⁵⁵Mn has C_Q = 28.0 MHz and its highest NQR line at 8.32 MHz.", "At Mn4, Vzz = −1.02 along b (towards a neighbouring O) and η = 0.93, so ⁵⁵Mn has C_Q = 8.17 MHz and its highest NQR line at 2.19 MHz. A coarser mesh of k-points changes it by 21%.", "By Löwdin's projections, Mn1's d orbitals hold 4.98 electrons, and dxy + dx²−y² − (dxz + dyz)/2 − dz² is +0.03, with z along the axis of Vzz; Mn3's d orbitals hold 5.06 electrons, and dxy + dx²−y² − (dxz + dyz)/2 − dz² is −0.18, with z along the axis of Vzz; Mn4's d orbitals hold 4.98 electrons, and dxy + dx²−y² − (dxz + dyz)/2 − dz² is −0.08, with z along the axis of Vzz. These counts move charge from anions to cations, so they compare only between sites with like neighbours, and to about 0.03 electron. A positive imbalance makes Vzz more positive, but uneven p orbitals, which aren't counted, often outweigh it.", "Vzz at other sites: Sr1 +10.9, Sr2 +6.82, Sr3 +4.83, Ca1 +2.47 (with η = 0.84, so of unsure sign), Ca2 +2.16, Ca3 +2.14, Ca4 −1.52, Ca5 −2.42, O1 +12.2, O2 +11.7, O3 +12.1, O4 +12.3, O5 +11.7, O6 +14.5, O7 +11.6, O8 +10.8, O9 +10.4, O10 +10.5, O11 +9.48, O12 +9.39, O13 +9.87, O14 +9.62, O15 +10.8.", "At another element's site that isn't called unsure, a coarser mesh of k-points may change the gradient by up to a quarter, or by 0.04 × 10²¹ V/m² where it is small.", "The remaining notes are on the crystal's structure and ground state.", "The magnetic order is undecided, since the lowest states are too close to rank with confidence.", "The electrons with a U may settle in several states, and this is the lowest that a search found in this cell.", "The crystal comes out as a metal with its U, which suits insulators: a U favours moments, and an order of charges or orbitals that would open a gap can be missed."]}, "run_times": {"this_property": ["r²SCAN+U single point with electric field gradients, 2 runs (39 atoms, spin-polarised): 3.1 min (128 k-points) and 5.9 min (250 k-points) on 16 vCPUs (AMD EPYC).", "r²SCAN+U single point (39 atoms, 200 k-points, spin-polarised): 5.2 min on 16 vCPUs (AMD EPYC).", "Together these used 3.8 vCPU-hours."]}}